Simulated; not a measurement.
{"formula": "CdSiP2", "space_group": "I-42d", "property": "the optical frequencies, with the atoms that move in each", "method": {"name": "lattice dynamics at Γ, starting from the crystal as relaxed in r²SCAN0", "program": "our DFT code", "run_in": "r²SCAN0", "as_run": ["Our DFT code calculated the vibrations at Γ by perturbation theory in r²SCAN0, for the relaxed crystal. The force constants come from a coarser k-mesh than usual, and are corrected by the change that r²SCAN shows between the two."], "in_general": "The harmonic frequencies at the zone centre of the primitive cell are calculated in the ground state's own method and magnetic order, for a metal or an insulator. They leave out the longitudinal shift, anharmonicity and the rest of the zone, so they can't show that a crystal is stable. Against 15 or more crystals' measurements, r²SCAN's and HSE06's highest frequency was typically 2 or 3% off, more if soft. Our DFT code gives the force constants, or VASP the forces on displaced atoms, from which our own scripts take them. The scripts impose the crystal's symmetry and the acoustic sum rule, and find the modes."}, "notes": ["Our DFT code calculated the vibrations at Γ by perturbation theory in r²SCAN0, for the relaxed crystal. The force constants come from a coarser k-mesh than usual, and are corrected by the change that r²SCAN shows between the two."], "values": {"lowest_optical_vibration_at_Γ_in_cm⁻¹": 73, "highest_vibration_at_Γ_without_the_longitudinal_shift_in_cm⁻¹": 499}, "structure": {"cell": {"a": 5.675, "c": 10.442}, "sites": [["Cd", "4a", 0, 0, 0], ["Si", "4b", 0, 0, 0.5], ["P", "8d", 0.2967, 0.25, 0.125]], "relaxed_in": "r²SCAN0", "starting_structure": "a calculated one from the Open Quantum Materials Database"}, "notes_on_the_results": {"notes": ["Optical vibrations at Γ in cm⁻¹, each with the element that has the largest share of its kinetic energy: 73 (×2, 83% Cd), 92 (93% Cd), 115 (38% Cd), 159 (×2, 37% Cd), 259 (×2, 50% P), 288 (×2, 86% P), 306 (100% P), 306 (85% P), 326 (62% P), 334 (100% P), 398 (100% P), 459 (66% Si), 464 (×2, 62% Si), 499 (×2, 53% Si), 499 (55% P). In a polar crystal these are the transverse frequencies.", "Each element's frequency in cm⁻¹, if one of its atoms moved in every primitive cell, all in step, with the other atoms held, as a root mean square over sites and directions: Cd 123, Si 387 and P 335. The root mean square of all the frequencies at Γ, with the three acoustic ones as zero, is 312 cm⁻¹."]}, "run_times": {"this_calculation": ["Our DFT code, r²SCAN0 DFPT Γ-point phonons with their ground state (8 atoms, 75 k-points): 4.8 min on 32 vCPUs (AMD EPYC).", "Our DFT code, r²SCAN DFPT Γ-point phonons with their ground state, 2 runs (8 atoms): 34 s (75 k-points) and 71 s (5×5×5 k-mesh) on 16 vCPUs (AMD EPYC).", "Together these used 3.1 vCPU-hours."]}}